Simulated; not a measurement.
{"formula": "Mg2HfRh5B2", "space_group": "P4/mbm", "property": "electric field gradients and quadrupole couplings", "method": {"name": "r²SCAN", "program": "dft", "known_error": "In our tests on 74 crystals, 83 quadrupole couplings of various elements lay typically 10% from the measured ones, and within 25% four times in five, though small ones can be far off."}, "notes": ["The gradients are for atoms at rest. Vzz is the tensor's principal value of largest size. A coupling is the size of eQVzz/h, for the isotope's tabulated quadrupole moment Q (Stone, IAEA, INDC(NDS)-0833, 2021). A site's number counts its element's sites in the structure's order.", "Spin–orbit coupling is left out, which can move the gradients at and beside Hf. In our tests it moved some heavy elements' by next to nothing, and Bi's in Bi₂Se₃ by over half."], "caution": "Some of these results are doubtful; see the notes after them.", "structure": {"cell": {"a": 9.523, "c": 2.996}, "sites": [["Mg", "4g", 0.1768, 0.6768, 0], ["Hf", "2a", 0, 0, 0], ["Rh", "2c", 0, 0.5, 0.5], ["Rh", "8j", 0.0713, 0.2225, 0.5], ["B", "4g", 0.3786, 0.8786, 0]], "relaxed_in": "r²SCAN", "starting_structure": "a calculated one from the Alexandria database"}, "values": {"sites": {"Mg": {"Vzz_1e21_V_per_m2": -0.17, "asymmetry": 0.76, "isotope": "25Mg", "quadrupole_coupling_size_MHz": 0.821, "highest_NQR_line_MHz": 0.226}, "Hf": {"Vzz_1e21_V_per_m2": -9.37, "asymmetry": 0.0, "isotope": "177Hf", "quadrupole_coupling_size_MHz": 763, "highest_NQR_line_MHz": 164}, "Rh1": {"Vzz_1e21_V_per_m2": 6.97, "asymmetry": 0.9}, "Rh2": {"Vzz_1e21_V_per_m2": 2.99, "asymmetry": 0.7}, "B": {"Vzz_1e21_V_per_m2": -0.25, "asymmetry": 0.79, "Vzz_axis": "along c", "isotope": "11B", "quadrupole_coupling_size_MHz": 0.249, "highest_NQR_line_MHz": 0.137}}}, "ground_state": {"method": "r²SCAN", "program": "dft", "energy_above_hull_meV_per_atom": 65, "magnetic_order": "none"}, "notes_on_the_results": {"notes": ["At B, a coarser mesh of k-points changes the gradient by 6%.", "By Löwdin's projections, B's p orbital along the axis of Vzz holds 0.85 electrons, and the two across it 0.88 each on average. These counts move charge from anions to cations, so they compare only between sites with like neighbours, and to about 0.03 electron. In our tests an imbalance of under 0.2 electron followed the gradient poorly.", "At Mg, Hf, Rh1 and Rh2, a coarser mesh of k-points may change the gradient by up to a quarter, or by 0.04 × 10²¹ V/m² where it is small.", "Where the asymmetry is near 1, Vzz's sign and axis say little."]}, "run_times": {"this_property": ["r²SCAN single point with electric field gradients, 2 runs (20 atoms): 12 s (324 k-points) and 35 s (700 k-points) on 16 vCPUs (Intel Xeon).", "r²SCAN single point (20 atoms, 324 k-points): 22 s on 16 vCPUs (Intel Xeon).", "Together these used 18 vCPU-minutes."]}}